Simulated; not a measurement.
{"property": "energy of a planar fault", "host": "MgO", "host_structure": "rock-salt", "fault": "coherent twin boundary through the anions on (1 1 1)", "series": ["The coherent twin boundary through the anions on (1 1 1) in rock-salt crystals", "Planar faults in rock-salt MgO"], "definition": "The energy is the excess over the perfect crystal, for each unit of the fault's area. The crystal is mirrored across the boundary.", "method": "r²SCAN, with plane waves and PAW, in a periodic cell of 48 atoms with no vacuum, and two boundaries in its 58 Å. The learned potential PET-MAD relaxed 4 shaken starts, and 4 in cells doubled in the plane. r²SCAN relaxed the ideal structure, the potential's lowest and a shake of the best, with the atoms and the cell's third vector free. No atom was added or removed. The plane waves faded out smoothly about a cutoff of 540 eV, with Gaussian smearing of 0.01 eV, and energies are taken to zero width. It was relaxed on 9×9×1 k-points, and its energy is on 15×15×1. The DFT code's search for lower electronic states ran on each final structure, and included magnetic ones. HSE06, PBEsol and LDA repeated it as single points on r²SCAN's structures, at 510, 510 and 510 eV. The structures were scaled by 1.003 for PBEsol and 0.990 for LDA, which brings the pure host to that functional's own volume. HSE06 took the coarser mesh, and its energies add r²SCAN's change from that to the finer one. TASK gave band edges alone. There is no spin–orbit coupling, and no vibration or temperature. Neighbours are listed out to 2.56 Å, or to 1.22 times the nearest one's distance if that is more.", "known_errors": "Boundaries of this sort haven't been checked against measurements. Cells half as long again moved 14 faults' energies by 1.2 mJ/m² (0.5%) on average, and at most by 9 (2.5%). A search with about three times the starts changed none of 19 boundaries drawn at random.", "fault_energy_mJ_per_m2": {"r2SCAN": 692, "HSE06": 686, "PBEsol": 661, "LDA": 687}, "agreement": "The methods agree on the sign. They span 31, or 5% of their mean size.", "band_edges": {"about": "These are one-electron levels of the repeated cell, with no exciton. Each shift is from the perfect crystal's edge, aligned by the atoms' potentials midway between faults, and a narrowing over the gap means that the bands overlap. r²SCAN looked for the edges at the crystal's valleys and along lines of the plane's zone, and the other functionals took its best k-points, which are in the cell's first two reciprocal vectors. A share is a level's within 4 Å of a fault's middle, where 29% of the atoms lie. A level that the fault binds weakly or repels depends on the faults' spacing. A shift away from the gap comes from the repetition, and a lone fault has none. Against 12 measured falls of an exciton's energy at stacking faults, HSE06's narrowing had a median error of 23% (0.03 eV). It was within 15% for six of seven faults in 4H-SiC and 78% too large for the (4,1) fault, and 31 to 52% too small in GaN, ZnO and GaAs. Other boundaries' levels weren't checked. Cells half as long again moved five narrowings by 0.02 eV (14%) on average, and more than doubled 3C-SiC's, which is polar.", "HSE06": {"perfect_gap_eV": 6.539, "narrowing_eV": 0.357, "last_filled_level": {"shift_eV": 0.354, "share_near_a_fault": 0.99, "k_in_the_plane": [0.0, 0.0]}, "first_empty_level": {"shift_eV": -0.003, "share_near_a_fault": 0.3, "k_in_the_plane": [0.0, 0.0]}}, "r2SCAN": {"perfect_gap_eV": 5.69, "narrowing_eV": 0.364, "last_filled_level": {"shift_eV": 0.362, "share_near_a_fault": 0.99, "k_in_the_plane": [0.0, 0.0]}, "first_empty_level": {"shift_eV": -0.002, "share_near_a_fault": 0.29, "k_in_the_plane": [0.0, 0.0]}}, "TASK": {"perfect_gap_eV": 7.398, "narrowing_eV": 0.385, "last_filled_level": {"shift_eV": 0.388, "share_near_a_fault": 0.99, "k_in_the_plane": [0.0, 0.0]}, "first_empty_level": {"shift_eV": 0.003, "share_near_a_fault": 0.28, "k_in_the_plane": [0.0, 0.0]}}, "agreement_on_the_narrowing": "The methods agree on the sign. They span 0.028, or 8% of their mean size."}, "at_the_fault_r2SCAN": {"energy_for_each_cell_of_the_plane_meV": 330.6, "area_of_that_cell_ang2": 7.65, "on_the_coarser_mesh_mJ_per_m2": 692, "expansion_along_the_normal_ang": 0.117, "nearest_inequivalent_atoms": [{"element": "O", "height_ang": -4.91, "neighbours_ang": "6 Mg at 2.102", "bader_charge_e": -1.74}, {"element": "Mg", "height_ang": -3.7, "neighbours_ang": "6 O at 2.102", "bader_charge_e": 1.74}, {"element": "O", "height_ang": -2.48, "neighbours_ang": "6 Mg at 2.101", "bader_charge_e": -1.74}, {"element": "Mg", "height_ang": -1.27, "neighbours_ang": "3 O at 2.100, 3 O at 2.138, 1 Mg at 2.549", "bader_charge_e": 1.74}, {"element": "O", "height_ang": 0.0, "neighbours_ang": "6 Mg at 2.138", "bader_charge_e": -1.73}]}, "starts_on_the_coarser_mesh_r2SCAN": [{"start": "the ideal structure", "atoms": 48, "energy_mJ_per_m2": 692, "sideways_move_from_the_ideal_ang": 0.0, "ended": "as the one given"}, {"start": "the potential's lowest", "atoms": 48, "energy_mJ_per_m2": 692, "sideways_move_from_the_ideal_ang": 0.0}, {"start": "a shake of the best", "atoms": 48, "energy_mJ_per_m2": 692, "sideways_move_from_the_ideal_ang": 0.0}], "perfect_crystal_r2SCAN": {"space_group": "Fm-3m (225)", "unstrained_cell_to_which_the_indices_refer": {"a_ang": 4.204, "b_ang": 4.204, "c_ang": 4.204, "alpha": 90.0, "beta": 90.0, "gamma": 90.0}, "bulk_modulus_at_fixed_shape_and_sites_GPa": 167, "unstrained_gap_eV": 5.69, "atoms": [{"element": "O", "neighbours_ang": "6 Mg at 2.102", "bader_charge_e": -1.74}, {"element": "Mg", "neighbours_ang": "6 O at 2.102", "bader_charge_e": 1.74}]}, "structure_r2SCAN": {"space_group": "P6_3/mmc (194)", "cell_ang": [[2.973, 0.0, 0.0], [1.486, 2.574, 0.0], [0.0, 0.0, 58.486]], "atoms_ang": ["O 2.973 1.716 -0.101", "Mg 0.000 0.000 1.112", "O 1.486 0.858 2.326", "Mg 2.973 1.716 3.539", "O 0.000 0.000 4.753", "Mg 1.486 0.858 5.967", "O 2.973 1.716 7.180", "Mg 0.000 0.000 8.394", "O 1.486 0.858 9.607", "Mg 2.973 1.716 10.821", "O 0.000 0.000 12.035", "Mg 1.486 0.858 13.246", "O 2.973 1.716 14.520", "Mg 1.486 0.858 15.795", "O 0.000 0.000 17.005", "Mg 2.973 1.716 18.219", "O 1.486 0.858 19.433", "Mg 0.000 0.000 20.646", "O 2.973 1.716 21.860", "Mg 1.486 0.858 23.074", "O 0.000 0.000 24.287", "Mg 2.973 1.716 25.501", "O 1.486 0.858 26.714", "Mg 0.000 0.000 27.928", "O 2.973 1.716 29.142", "Mg 1.486 0.858 30.355", "O 0.000 0.000 31.569", "Mg 2.973 1.716 32.782", "O 1.486 0.858 33.996", "Mg 0.000 0.000 35.209", "O 2.973 1.716 36.423", "Mg 1.486 0.858 37.637", "O 0.000 0.000 38.850", "Mg 2.973 1.716 40.064", "O 1.486 0.858 41.278", "Mg 0.000 0.000 42.489", "O 2.973 1.716 43.763", "Mg 0.000 0.000 45.037", "O 1.486 0.858 46.248", "Mg 2.973 1.716 47.462", "O 0.000 0.000 48.676", "Mg 1.486 0.858 49.889", "O 2.973 1.716 51.103", "Mg 0.000 0.000 52.316", "O 1.486 0.858 53.530", "Mg 2.973 1.716 54.744", "O 0.000 0.000 55.957", "Mg 1.486 0.858 57.171"]}, "run_times": ["r²SCAN relaxation of the perfect crystal, in the DFT code (2 atoms): 7 s on 8 vCPUs (AMD EPYC).", "a search of a boundary's structures on the learned potential PET-MAD (48 atoms): 46 s on 16 vCPUs (AMD EPYC).", "r²SCAN relaxation of a fault, with single points of it and of the perfect crystal, in the DFT code (48 atoms): 412 s on 16 vCPUs (Intel Xeon).", "HSE06 single points on r²SCAN's structures, in the DFT code (48 atoms): 761 s on 16 vCPUs (AMD EPYC).", "PBEsol search for the perfect crystal's volume, in the DFT code (2 atoms): 7 s on 8 vCPUs (AMD EPYC 9755).", "PBEsol single points on r²SCAN's structures, in the DFT code (48 atoms): 69 s on 16 vCPUs (AMD EPYC).", "LDA search for the perfect crystal's volume, in the DFT code (2 atoms): 5 s on 8 vCPUs (AMD EPYC 9755).", "LDA single points on r²SCAN's structures, in the DFT code (48 atoms): 52 s on 16 vCPUs (AMD EPYC).", "TASK single points on r²SCAN's structures, in the DFT code (48 atoms): 76 s on 16 vCPUs (AMD EPYC)."]}